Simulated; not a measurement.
{"formula": "Ca2ThSi8O20", "space_group": "I422", "property": "point defect", "of": {"defect": "Y on Th's site"}, "method": {"name": "r²SCAN supercell at one k-point, searched from several starting structures in PBEsol, corrected for its size, and set against HSE06's band edges", "program": "VASP 6.6.1, with our DFT code for the band edges and the permittivity, and pydefect 0.10.1 for the correction", "known_error": "Twenty-four acceptors' levels were 0.26 eV from measured ones on average, and mostly too deep; formation energies were 0.5 eV off for Schottky and Frenkel pairs, nearly all in halides, and a like calculation of neutral oxygen vacancies was 0.8 eV off."}, "notes": ["Charges from +3 to −1 were calculated, in a supercell of 124 atoms whose images lie 10.6 Å apart. There, at one mean-value k-point, away from Γ, VASP relaxed 17 defect structures with PBEsol, and then, with r²SCAN, the best at each charge that the defect held. A relaxation stops, often at its first step in the second functional, once it is predicted to gain under 4 meV more in the first or 8 meV in the second, and that gain is counted. One that runs out of steps may have up to 50 meV left. The size correction (after Kumagai and Oba) uses a static permittivity of 6.1 to 7.1 by axis.", "Only the nearest neighbours are listed, so longer bonds may be left out.", "The remaining notes are on the crystal's structure and ground state.", "The gap in r²SCAN is typically 20 to 30% too narrow, by our tests."], "caution": "Some of these results are doubtful; see the notes after them.", "values": {"stable_charges": null, "transition_levels": null, "formation_energy_with_fermi_level_at_valence_band_top_eV": null, "formation_energy_with_fermi_level_in_mid_gap_eV": null}, "structure": {"cell": {"a": 7.478, "c": 15.041}, "sites": [["Ca", "4c", 0, 0.5, 0], ["Th", "2a", 0, 0, 0], ["Si", "16k", 0.1674, 0.2479, 0.6474], ["O", "8j", 0.2037, 0.7037, 0.25], ["O", "16k", 0.0485, 0.2463, 0.3733], ["O", "16k", 0.106, 0.2569, 0.9193]], "relaxed_in": "r²SCAN", "starting_structure": "a measured one from the Crystallography Open Database"}, "ground_state": {"method": "r²SCAN", "program": "our DFT code", "energy_above_hull_meV_per_atom": 0, "magnetic_order": "none"}, "notes_on_the_results": {"notes": ["The band edges are HSE06's, by our DFT code, 6.8 eV apart. Aligned by the mean electrostatic potential, HSE06's valence-band top lies 0.83 eV below r²SCAN's, and its conduction-band bottom 0.35 eV above r²SCAN's, whose gap is 5.60 eV with the supercell's settings. These values leave out spin–orbit coupling, which hardly changes the ground state's gap. Unless it is said below, a deep level stays put while those edges move, so its depth changes by that edge's shift.", "The defect's levels aren't settled, since at a charge of +3 a run didn't finish or didn't settle.", "The study goes on without counting those runs of the defect, so none of the numbers below is settled. That leaves no calculated state at a charge of +3, though one there may be stable. It may lie far lower, so any formation energy below may be far too high, and any charge beyond those that were calculated is a guess. As the Fermi level rises through the gap, the defect's charge goes from 0 to −1. (0/−1) lies 2.03 eV above the valence-band top and 4.76 eV below the conduction-band bottom: its hole traps itself on a single O (one with 1 Ca, 1 Si and 1 Y neighbours). That comes from the closed shell's own orbital, counted from the band edge, which avoids the self-interaction that spreads such a carrier. This level moves with that edge, so HSE06's shift is no part of its depth. A missing state could only deepen the acceptor level.", "At a charge of −1, it has 8 O at 2.37 Å, where Th had 8 O at 2.41 Å. At a charge of 0 the defect has the trapped hole. 72% of its orbital is on one O, with 18% on another O nearby. The first O's bond to Si, of 1.58 Å, lengthens by 0.08 Å, its bond to Ca, of 2.30 Å, lengthens by 0.15 Å, and its bond to Y, of 2.38 Å, lengthens by 0.11 Å. Farther out, one O at 2.87 Å moves most, by 0.27 Å inwards.", "Formation energy, not settled: 0.30 eV with the Fermi level in mid-gap (1.67 eV at the valence-band top and −3.09 eV at the conduction-band bottom), under the conditions of growth that favour the defect most, with chemical potentials, counted from the elements at 0 K, of −8.57 eV for Y and −10.53 eV for Th, in equilibrium with O₂ gas at 1000 K and 1 bar, solid SiO₂ from the Materials Project, solid CaSiO₃ from the Materials Project and solid Y₂Si₂O₇ from the Materials Project. Where the energy is below zero, the defect would form until it had moved the Fermi level.", "At a charge of 0 the defect can capture an electron from the conduction-band bottom, which frees 4.76 eV. Its luminescence isn't settled, since its levels aren't, so these numbers are only for information. The atoms then move, by 2.7 amu^½ Å in mass-weighted distance, and give 1.37 eV to phonons, so the emission peaks at 3.39 eV. Of that relaxation, 0.34 eV is the correction for the cell's size, mostly for the ions' polarisation beyond it. The motion and its forces are only those within the cell. By the forces that set off that motion, the phonons' mean energy is 86 meV, and so the Huang–Rhys factor is 16. That makes the band 0.81 eV wide at half its height in the cold, and 0.84 eV at 300 K. The two states' parabolas cross 2.1 eV up, which is the classical barrier to capture without light. Any error in HSE06's gap passes into these energies.", "These further numbers aren't settled. A state at a charge of +1 isn't counted, since this method can't put a further, loosely held hole on the same footing as the trapped first one. If it is counted, then by r²SCAN's own states, at +2, +1, 0 and −1, without the trapped one, (+1/0) lies 0.81 eV above the valence-band top."]}, "run_times": {"this_property": ["Our DFT code, r²SCAN single point (31 atoms, 3×3×3 k-mesh): 19 s on 4 vCPUs (AMD EPYC).", "Our DFT code, HSE06 single point (31 atoms, 16 k-points): 49 s on 16 vCPUs (AMD EPYC).", "Our DFT code, r²SCAN single point with band energies (31 atoms, 75 k-points, bands at 4 k-points): 32 s on 4 vCPUs (AMD EPYC).", "Our DFT code, r²SCAN DFPT Γ-point phonons, permittivity and Born charges with their ground state (31 atoms, 3×3×3 k-mesh, further k-points of its own for the field's response): 73 s on 16 vCPUs (AMD EPYC).", "pydefect, finite-size charge corrections, 25 runs: 2 to 6 s each on 4 vCPUs, summing to 77 s.", "Its runs, timed or not, include those on the perfect crystal, and any on an element, but not those behind its hull of competing phases."]}}